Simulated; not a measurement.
{"material": "amorphous SiO₂/largely crystalline HfO₂ with an oxide layer of Eu, at 3.6×10¹⁴ cations/cm²", "family": "thinner and thicker dipole layers between amorphous silica and largely crystalline hafnia", "design": {"dopant": "Eu", "codopant": null, "share": 50, "cations": 4}, "added_cations_1e14_per_cm2": {"Eu": 3.63}, "method": "Learned potentials made this structure. NEP89 quenched the two films, and PET-MAD relaxed them, and then, with every mass set to 25 u, melted the middle of the stack at 5000 K, held it at 3200 K for 4.5 ps, cooled it to 1400 K in 9 ps and then to 100 K, and relaxed it. r²SCAN in VASP at 420 eV (PAW, Γ point, dipole correction) then relaxed it for up to 12 steps, towards 0.12 eV/Å. Atoms tagged 0 stayed where the potentials put them, and those tagged 2 moved as one body. A threshold shift is the vacuum step of a blank, which is the same stack with a layer of HfO₂, less this stack's. The learned potential is poor for open 4f shells, so it melted Y in place of Eu, and only the DFT relaxation tells the two apart. There Eu is trivalent, with its 4f electrons held in the core, so their levels are left out of the gap. Our DFT code has no PAW file of Eu, Gd or Yb with 4f in the core, so VASP calculated these cells. The undoped ones are our DFT code's. The blank's layer has as many cations as this one. What HSE06 adds to the blank is taken from a blank with eight. No cell was tested for whether bonds still join the silica to the hafnia.", "check_against_measurements": "At this dose the method failed its check. With La, Al and Y, mean shifts from the blank were 0.165 V off, where predicting no shift gives 0.166, though the three came out in the measured order. From the stack with no layer, which wasn't the check's zero, they were 0.05 V off. The measured values were interpolated or scaled from other doses, and the other elements and quantities are unchecked at this one. No measured shift was compared for Eu.", "limits": "There is no silicon channel, gate metal or fixed charge, and the layer was put at the interface by hand. The potentials have no explicit long-range electrostatics. PET-MAD's energies favour large dipoles more than r²SCAN's do, so it probably exaggerates differences between layers. The slab's free faces can set its gap. The melt's height is fixed by an assumed volume for each oxide, which the added thickness mostly repeats.", "note": "This is one small glass. Its step scatters from glass to glass by 0.6 to 1.2 V, depending on the layer, so only the mean of many is a prediction. A state's shares are of its weight inside VASP's PAW spheres, and another division would give other shares.", "zero_of_the_shifts": "The blank only adds HfO₂ to HfO₂, which should shift nothing, yet its vacuum step lies 0.21 ± 0.05 V from that of the stack with no layer, for an unknown cause. So the zero of these shifts is unsure by about that much, and those from the blank were mostly more negative than the measured ones.", "threshold_shift_of_all_cells_V": {"mean": -0.26, "standard_error": 0.078, "cells": 127, "mean_from_the_stack_with_no_layer": -0.049}, "r2SCAN": {"vacuum_step_hafnia_less_silica_eV": -2.295, "slab_gap_eV": 3.592, "highest_filled_state_shares": {"O": 0.92, "Si": 0.0, "Hf": 0.03, "Eu": 0.05}, "lowest_empty_state_shares": {"O": 0.11, "Si": 0.0, "Hf": 0.36, "Eu": 0.53}, "threshold_shift_V": 0.303, "largest_force_left_eV_per_angstrom": 0.424, "dopants": {"Eu": {"effective_coordination_number": 5.08, "oxygen_bond_angstrom": 2.316, "share_of_its_oxygens_on_Si": 0.53, "share_of_its_oxygens_on_Hf": 0.53}}, "Si_O_Si_bridges": 39, "oxygens_on_one_Si": 18, "O_O_bonds": 0}, "structure_from_the_learned_potentials": {"cell_angstrom": [10.5, 10.5, 28.0], "elements": "O O O Si O Si O Si O O O Si Si O Si O Si O O Si O O O Si Si O O O Si Si O Si O Si O Si O Si O Si O O Si O Si O O O O Si O O O O O O O O O O Si O Si O Si O O O O O Si O Hf Hf O Hf O O O O O O Hf O Hf Hf O Hf O Hf O O O O O Hf Hf Hf O O Hf O Hf O O O O Hf Hf O O O Hf O O O Hf O O Hf O O O Hf O O O O O O Hf O Hf O O O Hf O O Hf O O Hf O Eu O Eu O O Eu Eu O O O", "tags": "1110100110100011111010010000001110010101011001001011010100111100100011102221121221221211112211121112121211212121221211222122212121112122121212211111111111", "positions_angstrom": [[2.874, 5.52, 9.996], [3.213, 1.111, 12.15], [4.383, 0.42, 9.881], [3.048, 6.274, 8.555], [5.907, 6.321, 10.304], [3.704, 4.766, 6.09], [3.866, 1.414, 7.6], [5.54, 9.212, 13.994], [3.244, 7.465, 11.964], [5.513, 8.206, 5.475], [3.721, 6.108, 14.348], [8.765, 9.824, 6.408], [5.03, 0.634, 8.417], [2.208, 0.648, 5.651], [2.685, 0.092, 13.296], [7.57, 9.18, 16.719], [5.718, 7.413, 9.12], [8.697, 10.285, 11.891], [8.319, 1.441, 9.948], [8.962, 6.721, 6.599], [3.748, 4.474, 12.347], [8.94, 5.704, 7.879], [10.147, 10.12, 5.564], [2.893, 4.224, 10.955], [7.987, 1.631, 8.394], [7.657, 6.452, 5.628], [0.04, 3.918, 9.036], [5.44, 9.821, 7.526], [5.764, 9.775, 5.919], [8.961, 4.293, 8.675], [5.911, 8.538, 12.615], [8.11, 9.529, 15.13], [9.949, 9.47, 9.612], [3.611, 1.467, 6.0], [2.461, 5.691, 5.487], [3.5, 4.529, 14.025], [8.666, 0.412, 7.598], [8.796, 1.35, 11.494], [1.766, 6.825, 7.734], [1.011, 9.756, 9.296], [6.324, 6.992, 7.673], [7.887, 4.52, 9.863], [3.111, 1.227, 10.522], [6.371, 1.542, 8.467], [6.106, 6.777, 6.067], [1.775, 0.779, 14.446], [8.414, 3.063, 7.745], [5.112, 5.533, 5.664], [1.732, 0.629, 9.878], [1.471, 6.856, 6.125], [6.616, 8.711, 9.607], [1.795, 8.546, 10.042], [4.819, 0.511, 5.323], [9.451, 4.608, 11.692], [8.879, 8.308, 7.004], [3.3, 2.83, 10.232], [3.632, 4.993, 7.71], [3.628, 3.132, 5.678], [0.536, 7.342, 12.074], [10.244, 2.144, 11.318], [1.872, 8.158, 11.632], [2.04, 4.026, 14.536], [1.202, 9.896, 6.07], [1.726, 8.403, 5.59], [8.015, 5.463, 11.194], [1.096, 9.805, 7.674], [4.09, 7.516, 8.754], [7.354, 10.024, 5.591], [7.98, 2.179, 12.584], [1.385, 4.079, 11.467], [0.017, 3.658, 10.79], [10.402, 6.494, 5.857], [4.187, 9.44, 22.243], [9.444, 9.436, 22.255], [5.334, 0.687, 22.677], [8.455, 9.574, 18.547], [1.766, 4.219, 19.056], [0.408, 2.435, 20.858], [4.434, 6.324, 17.389], [5.659, 5.939, 20.858], [5.33, 4.19, 22.672], [1.728, 9.762, 16.845], [4.183, 5.937, 22.242], [8.19, 2.436, 20.672], [2.842, 9.655, 18.51], [1.525, 0.687, 21.14], [6.874, 4.01, 19.009], [10.181, 7.178, 13.834], [4.202, 3.569, 18.025], [8.398, 6.092, 18.518], [0.411, 9.437, 20.86], [8.185, 5.939, 20.671], [1.589, 0.718, 19.081], [5.4, 8.056, 15.181], [9.967, 5.305, 14.595], [1.52, 7.686, 21.136], [0.671, 4.316, 15.923], [2.525, 2.418, 18.489], [9.404, 7.794, 18.442], [2.894, 0.692, 22.615], [0.6, 0.642, 16.016], [0.087, 7.682, 22.67], [2.779, 5.911, 18.48], [5.33, 7.688, 22.673], [9.437, 0.768, 17.852], [6.92, 0.626, 19.027], [8.148, 0.688, 22.633], [8.342, 8.878, 10.549], [4.184, 2.437, 22.244], [9.516, 4.524, 17.835], [2.933, 5.934, 20.653], [1.047, 7.885, 14.887], [1.521, 4.185, 21.137], [2.939, 9.448, 20.655], [1.761, 9.536, 12.521], [5.665, 9.44, 20.863], [5.727, 2.207, 18.607], [6.887, 7.819, 18.991], [2.89, 4.189, 22.611], [9.442, 2.433, 22.254], [0.405, 5.934, 20.854], [1.294, 2.464, 16.856], [8.145, 7.688, 22.628], [6.775, 4.188, 21.154], [0.087, 4.184, 22.672], [6.79, 2.578, 16.906], [2.937, 2.435, 20.654], [4.072, 1.002, 18.438], [2.891, 7.689, 22.605], [3.973, 9.834, 14.066], [5.946, 7.83, 17.148], [1.752, 5.776, 16.784], [9.439, 5.934, 22.254], [4.296, 8.893, 17.445], [8.144, 4.187, 22.628], [8.194, 9.445, 20.672], [8.697, 2.666, 17.549], [0.091, 0.684, 22.675], [2.081, 7.719, 18.96], [6.779, 0.689, 21.157], [7.137, 6.1, 16.926], [5.664, 2.438, 20.864], [6.774, 7.688, 21.155], [8.535, 8.16, 14.388], [5.53, 4.551, 16.56], [8.503, 6.997, 11.088], [8.46, 3.813, 13.697], [9.443, 2.897, 15.723], [6.751, 10.192, 14.503], [3.015, 7.766, 15.573], [5.093, 6.569, 12.297], [7.145, 5.217, 12.551], [9.403, 10.47, 15.244], [4.748, 3.8, 14.748]]}, "structure_after_r2SCAN": {"cell_angstrom": [10.5, 10.5, 28.0], "elements": "O O O Si O Si O Si O O O Si Si O Si O Si O O Si O O O Si Si O O O Si Si O Si O Si O Si O Si O Si O O Si O Si O O O O Si O O O O O O O O O O Si O Si O Si O O O O O Si O Hf Hf O Hf O O O O O O Hf O Hf Hf O Hf O Hf O O O O O Hf Hf Hf O O Hf O Hf O O O O Hf Hf O O O Hf O O O Hf O O Hf O O O Hf O O O O O O Hf O Hf O O O Hf O O Hf O O Hf O Eu O Eu O O Eu Eu O O O", "tags": "1110100110100011111010010000001110010101011001001011010100111100100011102221121221221211112211121112121211212121221211222122212121112122121212211111111111", "positions_angstrom": [[2.818, 5.608, 10.008], [3.195, 1.323, 11.95], [4.36, 0.393, 9.854], [3.048, 6.274, 8.555], [5.847, 6.346, 10.277], [3.704, 4.766, 6.09], [3.866, 1.414, 7.6], [5.75, 9.477, 13.604], [3.262, 7.537, 12.402], [5.513, 8.206, 5.475], [4.244, 5.836, 14.327], [8.765, 9.824, 6.408], [5.03, 0.634, 8.417], [2.208, 0.648, 5.651], [2.828, 0.328, 13.145], [7.874, 9.392, 16.266], [5.724, 7.434, 9.094], [8.788, 10.326, 11.889], [8.341, 1.443, 9.935], [8.962, 6.721, 6.599], [3.943, 4.48, 12.134], [8.94, 5.704, 7.879], [10.147, 10.12, 5.564], [3.0, 4.225, 10.815], [7.987, 1.631, 8.394], [7.657, 6.452, 5.628], [0.04, 3.918, 9.036], [5.44, 9.821, 7.526], [5.764, 9.775, 5.919], [8.961, 4.293, 8.675], [6.129, 8.823, 12.193], [8.367, 9.725, 14.666], [10.022, 9.369, 9.707], [3.611, 1.467, 6.0], [2.461, 5.691, 5.487], [3.705, 4.349, 13.779], [8.666, 0.412, 7.598], [8.845, 1.381, 11.463], [1.766, 6.825, 7.734], [1.049, 9.766, 9.303], [6.324, 6.992, 7.673], [7.953, 4.54, 9.932], [3.104, 1.327, 10.334], [6.371, 1.542, 8.467], [6.106, 6.777, 6.067], [1.979, 1.09, 14.259], [8.414, 3.063, 7.745], [5.112, 5.533, 5.664], [1.698, 0.728, 9.773], [1.471, 6.856, 6.125], [6.725, 8.679, 9.536], [2.031, 8.714, 10.118], [4.819, 0.511, 5.323], [9.664, 4.677, 11.684], [8.879, 8.308, 7.004], [3.403, 2.9, 9.965], [3.632, 4.993, 7.71], [3.628, 3.132, 5.678], [0.639, 7.386, 11.869], [10.28, 2.153, 11.29], [1.985, 8.252, 11.687], [2.149, 4.214, 14.172], [1.202, 9.896, 6.07], [1.726, 8.403, 5.59], [8.19, 5.374, 11.312], [1.096, 9.805, 7.674], [4.09, 7.516, 8.754], [7.354, 10.024, 5.591], [7.998, 2.216, 12.523], [1.54, 3.931, 11.392], [0.114, 3.65, 10.765], [10.402, 6.494, 5.857], [4.631, 9.709, 21.698], [9.888, 9.704, 21.71], [5.778, 0.956, 22.132], [8.859, 9.654, 18.03], [2.139, 4.463, 18.562], [0.852, 2.704, 20.314], [4.774, 6.643, 17.017], [6.103, 6.208, 20.313], [5.774, 4.459, 22.127], [1.914, 9.896, 16.377], [4.627, 6.206, 21.697], [8.634, 2.705, 20.127], [3.144, 9.874, 17.925], [1.969, 0.956, 20.596], [7.385, 4.239, 18.511], [10.044, 6.978, 13.448], [4.597, 3.922, 17.612], [8.688, 6.26, 17.963], [0.854, 9.706, 20.315], [8.629, 6.208, 20.126], [2.025, 0.99, 18.56], [5.626, 8.179, 14.651], [9.891, 5.182, 14.441], [1.964, 7.955, 20.592], [0.865, 4.479, 15.64], [2.943, 2.694, 17.976], [9.773, 7.924, 17.867], [3.338, 0.961, 22.071], [0.736, 0.933, 15.758], [0.531, 7.951, 22.125], [3.119, 6.17, 17.982], [5.773, 7.957, 22.129], [9.85, 0.883, 17.542], [7.406, 1.081, 18.478], [8.592, 0.957, 22.089], [8.333, 8.862, 10.636], [4.628, 2.706, 21.7], [9.856, 4.678, 17.451], [3.377, 6.203, 20.108], [0.889, 7.574, 14.6], [1.965, 4.454, 20.593], [3.383, 9.717, 20.11], [1.888, 9.616, 12.618], [6.109, 9.709, 20.318], [6.042, 2.489, 18.008], [7.27, 8.068, 18.48], [3.334, 4.458, 22.066], [9.886, 2.702, 21.71], [0.849, 6.203, 20.31], [1.693, 2.72, 16.46], [8.588, 7.957, 22.083], [7.219, 4.457, 20.609], [0.531, 4.453, 22.128], [7.21, 2.926, 16.36], [3.381, 2.704, 20.109], [4.474, 1.29, 17.855], [3.335, 7.958, 22.061], [4.215, 10.115, 13.748], [6.219, 8.092, 16.646], [2.09, 5.945, 16.336], [9.883, 6.202, 21.709], [4.697, 9.252, 16.958], [8.588, 4.456, 22.083], [8.638, 9.714, 20.127], [8.963, 2.811, 17.503], [0.535, 0.954, 22.13], [2.441, 7.984, 18.465], [7.223, 0.958, 20.612], [7.431, 6.335, 16.42], [6.108, 2.707, 20.319], [7.218, 7.958, 20.61], [8.654, 8.303, 13.962], [5.674, 4.897, 15.912], [8.519, 6.979, 11.295], [8.298, 3.536, 14.051], [9.851, 2.795, 15.654], [6.965, 10.417, 14.154], [2.992, 7.823, 14.814], [5.374, 6.683, 12.328], [7.27, 5.157, 12.649], [9.659, 10.658, 14.813], [4.8, 3.41, 14.495]]}, "run_times": ["melt and quench of 2 cells with the learned potential PET-MAD, 64 runs (154 atoms): 1,886 to 5,614 s each on 4 vCPUs (AMD EPYC, Intel Xeon).", "r²SCAN relaxation in VASP, 127 runs (154 atoms): 874 to 3,984 s each on 16 vCPUs (AMD EPYC, Intel Xeon).", "HSE06 single point in VASP, 4 runs (154 atoms): 1,485 to 1,872 s each on 16 vCPUs (AMD EPYC, Intel Xeon)."]}